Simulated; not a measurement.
{"material": "amorphous As₃₉Ge₁₉S₄₂", "family": "infrared chalcogenide glasses", "design": {"base": "S", "second": "As", "second_percent": 39, "third": "Ge", "third_percent": 19, "fourth": null, "fourth_percent": 0}, "nominal_atomic_percent": {"As": 39.0, "Ge": 19.0, "S": 42.0}, "method": "One cell of this glass, which learned potentials quenched from the melt and DFT then relaxed. One cell's values scatter about the glass's. The melts were cooled under a load, which was chosen to bring six trial glasses near their measured densities. So fast a quench leaves more disorder than a real glass has, and the composition may really crystallise or unmix. VASP then calculated the cells in r²SCAN+rVV10 at one k-point, without spin. A cell counts as relaxed if no force is over 0.15 eV/Å. A learned potential proposes how the ions follow a strain or a field, and directions in which it slides are pinned. That can leave one cell's modulus a fifth too high. The moduli are Voigt's averages, an upper bound. Neighbours are counted within 0.4 Å of the sum of their covalent radii but not across four-membered rings, and their means are over the atoms. The mean bond length averages each kind of bond's median. The formation energy is from the elements' crystals and molecules, whose runs had their own cutoff and k-meshes, with no correction. The electrons' responses are plain r²SCAN's. The spectrum is of independent electrons on a finer mesh, with the empty bands raised by HSE06's shift. Tauc's line is fitted where α is 100,000 to 400,000 per cm. The index is at 1550 nm, from that spectrum alone. The index leaves out the defects' absorption, below the Tauc gap or under 0.25 eV in r²SCAN. A nearly gapless cell's index can be a fifth from the others'.", "check_against_measurements": {"summary": "Against measurements on chalcogenide films and glasses, this method's mean error, and its root-mean-square error in a change, were: density 3% low and 4% (32 cases, and 1 with no value); Young's modulus 14% low and 20% (32 cases); index 7% high and 11% (18 cases); dielectric constant κ 4% high and 24% (8 cases, and 2 with no value); Tauc gap 22% low and 29% (27 cases). Over amorphous materials of all sorts, they were 1% high and 2% for 50 bond lengths, and 1% high and 13% for 53 coordination numbers. Between like materials the Tauc gap did no better than predicting no change. There were too few cases to judge dielectric constant κ. No formation energy or thermal conductivity was compared.", "properties": {"density": {"bar": "met", "least_change_taken_as_resolved": "10%"}, "Young's modulus": {"bar": "missed, with an error in a change of 20%, against a bar of 13% and 44% for predicting no change", "least_change_taken_as_resolved": "22%"}, "refractive index": {"bar": "missed, with an error in a change of 11%, against a bar of 3.5% and 22% for predicting no change", "least_change_taken_as_resolved": "13%"}, "mean bond length": {"bar": "missed, with an error in a change of 2.7% among films, against a bar of 2% and 22% for predicting no change", "least_change_taken_as_resolved": "4%"}, "mean coordination number": {"bar": "missed, with an error in a change of 13% (15% among films), against a bar of 10% and 69% for predicting no change", "least_change_taken_as_resolved": "17%"}}, "failed": {"Tauc gap, between like materials": "an error in a change of 29%, against a bar of 9% and 24% for predicting no change"}}, "atoms_in_the_cell": {"As": 38, "Ge": 19, "S": 41}, "density_g_per_cm3": 3.594, "youngs_modulus_gpa": 24.061, "mean_coordination": 2.755, "mean_bond_length_angstrom": 2.343, "formation_energy_ev_per_atom": -0.105, "static_dielectric_constant": 9.224, "refractive_index": 2.722, "tauc_gap_ev": 1.633, "bulk_modulus_gpa": 18.796, "shear_modulus_gpa": 9.35, "electronic_dielectric_constant": 6.959, "hse06_gap_between_levels_at_gamma_ev": 1.371, "failures": [], "structure_from_the_learned_potential": {"cubic_cell_side_angstrom": 13.676, "positions_angstrom": {"As": [[1.39, 1.349, 4.006], [5.014, 8.058, 8.728], [8.72, 8.061, 10.718], [1.803, 6.972, 10.891], [12.772, 6.196, 7.598], [13.377, 11.648, 0.007], [7.946, 5.75, 10.454], [11.691, 6.392, 11.38], [13.491, 9.861, 11.878], [4.781, 12.186, 9.624], [10.118, 0.957, 5.998], [5.747, 1.621, 9.377], [2.25, 11.809, 2.654], [4.115, 11.478, 7.349], [10.788, 4.357, 4.882], [11.194, 6.599, 5.744], [3.108, 0.827, 7.1], [10.937, 3.097, 7.006], [4.555, 2.807, 7.518], [6.212, 5.901, 8.636], [3.938, 10.744, 1.168], [8.039, 2.319, 8.766], [11.527, 8.535, 12.59], [11.034, 11.05, 0.594], [0.795, 6.894, 0.55], [13.431, 3.054, 6.59], [8.537, 0.102, 7.731], [8.785, 1.534, 11.037], [9.096, 7.019, 6.935], [3.117, 12.58, 13.287], [13.463, 2.742, 2.714], [12.19, 7.82, 9.372], [12.387, 7.999, 1.186], [0.214, 5.596, 12.219], [9.843, 12.747, 12.917], [1.755, 8.656, 12.784], [13.229, 4.445, 4.523], [9.922, 8.586, 8.679]], "Ge": [[10.74, 12.295, 2.686], [12.302, 2.144, 10.77], [4.548, 4.808, 10.07], [0.681, 11.304, 7.598], [5.994, 5.634, 2.693], [1.354, 3.165, 11.588], [0.69, 7.837, 6.682], [9.266, 9.016, 5.544], [5.624, 9.575, 6.788], [1.381, 12.262, 9.922], [6.563, 9.115, 10.305], [6.502, 13.04, 0.665], [8.672, 0.679, 3.062], [6.677, 7.477, 13.44], [11.707, 10.107, 5.59], [10.012, 13.557, 9.682], [9.218, 6.988, 2.104], [3.82, 7.003, 4.937], [2.905, 4.35, 2.863]], "S": [[8.76, 8.107, 0.234], [13.596, 1.508, 12.433], [2.602, 6.562, 3.123], [8.796, 8.788, 3.36], [13.591, 8.957, 4.884], [5.024, 13.365, 6.508], [7.272, 1.31, 1.447], [8.64, 12.173, 3.482], [2.701, 3.098, 4.719], [5.418, 3.023, 11.094], [3.618, 5.958, 11.761], [10.38, 2.996, 11.548], [5.0, 0.001, 12.804], [6.855, 5.487, 12.438], [8.326, 1.884, 4.897], [5.46, 7.512, 1.628], [13.609, 1.008, 5.679], [2.337, 0.016, 1.445], [10.778, 0.85, 2.339], [7.66, 10.446, 6.291], [3.22, 10.859, 10.546], [2.48, 6.423, 6.587], [4.85, 3.93, 1.851], [10.34, 11.708, 10.952], [1.372, 3.673, 1.421], [5.569, 9.047, 12.34], [1.526, 9.268, 8.148], [3.02, 3.935, 8.71], [12.041, 0.637, 9.15], [5.661, 5.724, 4.911], [12.176, 11.909, 4.324], [2.527, 0.499, 9.313], [5.528, 11.869, 2.271], [6.852, 11.264, 9.91], [4.498, 9.109, 4.839], [13.546, 3.676, 9.811], [0.566, 10.527, 1.752], [11.249, 6.113, 1.757], [7.951, 11.621, 13.427], [12.069, 10.925, 7.634], [8.125, 5.065, 2.456]]}}, "structure_relaxed_by_dft": {"cubic_cell_side_angstrom": 13.68, "positions_angstrom": {"As": [[1.346, 1.361, 3.922], [5.03, 8.105, 8.723], [8.722, 8.108, 10.706], [1.775, 6.962, 10.863], [12.78, 6.117, 7.593], [13.327, 11.621, 13.595], [7.956, 5.796, 10.477], [11.684, 6.301, 11.373], [13.437, 9.821, 11.791], [4.724, 12.178, 9.611], [10.187, 0.988, 6.001], [5.721, 1.628, 9.365], [2.184, 11.875, 2.606], [4.111, 11.472, 7.312], [10.813, 4.346, 4.844], [11.19, 6.59, 5.75], [3.078, 0.816, 7.102], [11.007, 3.137, 7.002], [4.536, 2.826, 7.504], [6.224, 5.968, 8.643], [3.958, 10.819, 1.196], [8.026, 2.314, 8.7], [11.509, 8.478, 12.533], [11.006, 11.001, 0.568], [0.794, 6.968, 0.53], [13.494, 3.034, 6.545], [8.549, 0.105, 7.657], [8.704, 1.489, 10.986], [9.083, 6.961, 6.952], [3.134, 12.583, 13.268], [13.453, 2.82, 2.66], [12.204, 7.715, 9.372], [12.369, 8.041, 1.155], [0.222, 5.582, 12.248], [9.788, 12.702, 12.901], [1.748, 8.688, 12.722], [13.271, 4.481, 4.484], [9.957, 8.545, 8.664]], "Ge": [[10.766, 12.266, 2.651], [12.266, 2.141, 10.804], [4.554, 4.844, 10.067], [0.441, 11.07, 8.372], [6.026, 5.649, 2.704], [1.361, 3.185, 11.548], [0.691, 7.756, 6.646], [9.198, 8.975, 5.548], [5.649, 9.589, 6.769], [1.435, 12.403, 10.414], [6.593, 9.189, 10.281], [6.491, 13.117, 0.683], [8.741, 0.714, 3.033], [6.702, 7.477, 13.454], [11.735, 9.965, 5.511], [9.97, 13.529, 9.663], [9.243, 6.987, 2.131], [3.85, 7.006, 4.929], [2.938, 4.344, 2.859]], "S": [[8.799, 8.084, 0.244], [13.604, 1.564, 12.465], [2.62, 6.567, 3.123], [8.778, 8.835, 3.354], [13.674, 8.896, 4.843], [5.036, 13.407, 6.578], [7.356, 1.372, 1.409], [8.665, 12.205, 3.451], [2.703, 3.079, 4.708], [5.511, 3.084, 11.071], [3.647, 6.036, 11.74], [10.317, 2.882, 11.642], [4.981, 0.069, 12.812], [6.865, 5.484, 12.474], [8.398, 1.912, 4.882], [5.483, 7.532, 1.639], [13.591, 0.988, 5.593], [2.223, 0.065, 1.375], [10.867, 0.821, 2.326], [7.694, 10.492, 6.328], [3.214, 10.797, 10.575], [2.521, 6.401, 6.603], [4.893, 3.927, 1.861], [10.251, 11.653, 10.932], [1.415, 3.697, 1.384], [5.622, 9.055, 12.334], [1.593, 9.204, 8.107], [3.008, 3.919, 8.748], [12.028, 0.595, 9.201], [5.681, 5.715, 4.934], [12.204, 11.812, 4.288], [2.451, 0.528, 9.314], [5.482, 12.026, 2.333], [6.828, 11.366, 9.967], [4.518, 9.123, 4.82], [13.485, 3.691, 9.812], [0.583, 10.506, 1.633], [11.293, 6.137, 1.839], [7.91, 11.612, 13.52], [12.06, 10.983, 7.559], [8.164, 5.066, 2.492]]}}, "run_times": ["melt and quench on a learned NEP in LAMMPS, and an anneal on PET-MAD-S 1.6, 6 runs (98 to 102 atoms): 1,149 to 1,308 s each on 4 vCPUs (AMD EPYC).", "r²SCAN+rVV10 relaxation in VASP, 6 runs (98 to 102 atoms): 512 to 1,078 s each on 16 vCPUs (AMD EPYC, Intel Xeon).", "r²SCAN response to a field in VASP, 4 runs (98 to 102 atoms): 1,284 to 3,740 s each on 16 vCPUs (AMD EPYC, Intel Xeon).", "r²SCAN+rVV10 force constants in VASP, 4 runs (98 to 102 atoms): 509 to 898 s each on 16 vCPUs (AMD EPYC, Intel Xeon).", "r²SCAN+rVV10 elastic constants in VASP, 6 runs (98 to 102 atoms): 648 to 1,303 s each on 16 vCPUs (AMD EPYC, Intel Xeon).", "HSE06 levels in VASP, 4 runs (98 to 102 atoms): 134 to 223 s each on 16 vCPUs (AMD EPYC).", "r²SCAN optical spectrum in VASP, 4 runs (98 to 102 atoms): 368 to 629 s each on 16 vCPUs (AMD EPYC, Intel Xeon)."]}